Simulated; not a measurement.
{"formula": "FePO4", "space_group": "Cmcm", "property": "Bader charges", "method": {"name": "r²SCAN+U (U = 2.5 eV on Fe), with Bader's analysis of the density", "program": "our DFT code", "known_error": "In our tests on over 100 crystals, our DFT code's and VASP's mean charges of an element differed by 0.01 e in the median, and by about 0.3 e at most, in perchlorates, where our DFT code's match a calculation with all the electrons."}, "notes": ["A Bader charge is not an oxidation state: in a salt it's usually smaller, and in an alloy it also counts how the atoms share the space.", "Our own script averages the atoms' charges, and gives any maximum of the density on a bond between two like atoms of a non-metal or metalloid to those atoms.", "The remaining notes are on the crystal's structure and ground state.", "In our tests on oxides, the gap in r²SCAN with a U missed measured ones by 0.5 eV on average, and was about as often too wide as too narrow.", "r²SCAN+U can choose the wrong magnetic order, or give one to a crystal that really has none."], "caution": "The crystal's structure or ground state is in some doubt; see the notes after the results.", "structure": {"cell": {"a": 5.233, "b": 7.805, "c": 6.363}, "sites": [["Fe", "4a", 0, 0, 0], ["P", "4c", 0, 0.3491, 0.25], ["O", "8f", 0, 0.2423, 0.0511], ["O", "8g", 0.2432, 0.4659, 0.25]], "relaxed_in": "r²SCAN+U (U = 2.5 eV on Fe)", "starting_structure": "a calculated one from the Materials Project"}, "values": {"mean_charges_e": {"Fe": 2.04, "P": 3.89, "O": -1.48}, "mean_basin_volumes_Å3": {"Fe": 7.7, "P": 2.8, "O": 13.6}}, "ground_state": {"method": "r²SCAN+U", "program": "our DFT code", "energy_above_hull_meV_per_atom": 0, "magnetic_order": "antiferromagnetic"}, "notes_on_the_results": {"notes": ["The remaining notes are on the crystal's structure and ground state.", "In rougher runs, whose k-points may differ, another magnetic order has nearly the lowest one's energy, and a gap in r²SCAN+U that is about 0.3 eV narrower."]}, "run_times": {"this_property": ["Our DFT code, r²SCAN+U single point with Bader charges (12 atoms, 320 k-points, spin-polarised): 28 s on 16 vCPUs (AMD EPYC)."]}}